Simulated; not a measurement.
{"formula": "Ba4Co2Se4I5", "space_group": "I4/m", "property": "magnetic ground state among collinear orders", "method": {"name": "r²SCAN+rVV10", "program": "dft", "known_error": "On insulators without a U in our tests, it told rightly whether a magnet has a net moment or is an antiferromagnet in 124 of 135, missed measured ordered moments by 0.4 μB on average, and gave an order to 9 of 22 that really have none. Its competing phases and elements may have used any of our builds. Put on one zero, their energies agreed within 0.13 meV per atom in nine of ten, but about one magnetic run in fifty ended in another state."}, "notes": ["The moments are spins alone, and a site's is that within a sphere whose radius is about 0.4 of its atom's shortest bond.", "The values with spin–orbit coupling rest on a further run, with no atom moved and the spins started along c. All the others leave it out.", "Without a U, the gap in r²SCAN+rVV10 of a compound with moments on an open d shell can be several times too narrow.", "r²SCAN puts the magnetic metals Cr, Fe and Co too low in energy beside many of their compounds, so this crystal's energy above the hull may be too high."], "caution": "Some of these results are doubtful; see the notes after them.", "values": {"magnetic_order": "ferrimagnetic", "kind_of_order_is_decided_in_this_method": true, "net_moment_μB_per_formula_unit": 1.0, "magnetisation_T": 0.023, "site_moments_μB": {"Co": [2.23, -1.63], "Se": 0.05}, "with_spin_orbit": {"sizes_of_spin_moments_μB": {"Co": {"from": 1.63, "to": 2.23}}, "net_spin_moment_μB_per_formula_unit": 1.0}, "without_it_on_the_same_k_points": {"sizes_of_spin_moments_μB": {"Co": {"from": 1.63, "to": 2.23}}, "net_spin_moment_μB_per_formula_unit": 1.0}, "list_of_orders": [{"order": "the ground state's order (spins opposed in all of the Co–Co pairs at 2.59 Å and all at 9.88 Å)", "energy_meV_per_magnetic_atom": -93}, {"order": "spins opposed in all of the Co–Co pairs at 2.59 Å and half at 9.88 Å", "energy_meV_per_magnetic_atom": -73}, {"order": "spins opposed in all of the Co–Co pairs at 2.59 Å and none at 9.88 Å", "energy_meV_per_magnetic_atom": -72}, {"order": "spins opposed in half of the Co–Co pairs at 2.59 Å and half at 9.88 Å", "energy_meV_per_magnetic_atom": -16.5}, {"order": "parallel spins (2.4 μB on Co)", "energy_meV_per_magnetic_atom": 0}]}, "structure": {"cell": {"a": 13.979, "c": 5.18}, "sites": [["Ba", "8h", 0.0619, 0.2446, 0], ["Co", "4d", 0, 0.5, 0.25], ["Se", "8h", 0.1037, 0.592, 0], ["I", "2a", 0, 0, 0], ["I", "8h", 0.2988, 0.3687, 0]], "relaxed_in": "r²SCAN+rVV10", "starting_structure": "a calculated one, made by putting other elements into a structure from the Materials Project or the Crystallography Open Database and relaxing it with the learned potential PET-OMat"}, "ground_state": {"method": "r²SCAN+rVV10", "program": "dft", "energy_above_hull_meV_per_atom": 10}, "notes_on_the_results": {"notes": ["By their coarse meshes of k-points, the list's energies can be several meV off.", "Spins are opposed in all of the Co–Co pairs at 2.59 Å.", "This is the lowest state found from eight collinear starts. The list's distances and energies, per Co, are from rougher runs with fewer k-points, on the structure to which parallel spins first relaxed. With the two compared states relaxed and with the full k-points, this state lies 111 meV per Co below parallel spins. The list leaves out further states, from −3.4 up. In the list, the states at −73, −72 and 0 are metals.", "Parallel spins gain 7.0 meV per Co by a distortion that changes the crystal's symmetry, to which an opposed order led, and the comparison allows for that.", "In its magnetic order, a distortion shifts atoms by up to 0.02 Å, which is averaged out in the structure that is given."]}}